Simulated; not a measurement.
{"formula": "CsCeHgS3", "space_group": "Cmcm", "property": "refractive index and optical absorption", "method": {"name": "r²SCAN+rVV10 by independent particles, moved to HSE06's gap, without excitons, local fields, phonons or spin–orbit coupling", "program": "dft", "known_error": "We have no test on magnets, and in our tests on 54 other crystals with direct gaps over 1.2 eV, it missed the refractive index measured below the gap by 3% on average."}, "notes": ["Spin–orbit coupling, which is left out, splits a partly filled f shell, and may change the gap and this spectrum markedly.", "The onsets share the error of HSE06's gap. We have no test on such magnets, and in our tests on 44 magnetic insulators of 3d metals HSE06 missed the measured gap by 0.7 eV on average.", "The remaining notes are on the crystal's structure and ground state.", "r²SCAN leaves the 4f electron of trivalent Ce at the Fermi level, which can make an insulator a metal. A partly filled 4f shell has several states in r²SCAN, and a calculation can end in one that is up to 0.1 eV per atom above the lowest.", "Beside the open 4f shell of trivalent Ce, Eu or Yb, the gap in r²SCAN+rVV10 usually opens at the 4f levels, and was 4 to 8 times too narrow in our tests on five oxides.", "r²SCAN+rVV10 can choose the wrong magnetic order, or give one to a crystal that really has none."], "caution": "Some of these results are doubtful; see the notes after them.", "structure": {"cell": {"a": 4.275, "b": 15.226, "c": 10.97}, "sites": [["Cs", "4c", 0, 0.2632, 0.25], ["Ce", "4a", 0, 0, 0], ["Hg", "4c", 0, 0.5519, 0.25], ["S", "4c", 0, 0.9447, 0.25], ["S", "8f", 0, 0.3772, 0.5473]], "relaxed_in": "r²SCAN+rVV10", "starting_structure": "a calculated one from the Open Quantum Materials Database"}, "values": {"refractive_index_at_long_wavelengths": 2.09, "electronic_permittivity": 4.37, "refractive_index_at_589_nm": 2.15, "refractive_index_at_589_nm_by_polarisation": {"along a": 2.16, "along b": 2.06, "along c": 2.22}, "birefringence_at_long_wavelengths": 0.138, "birefringence_at_589_nm": 0.154, "abbe_number": 26, "onset_of_direct_absorption_at_1_per_μm_eV": 3.37, "onset_above_band_gap_eV": 0.5, "onset_of_direct_absorption_at_10_per_μm_eV": 5.18, "direct_absorption_at_589_nm_per_μm": 0, "efficiency_of_an_ideal_solar_cell_0.5_μm_thick_by_direct_absorption_percent": 0.9}, "ground_state": {"method": "r²SCAN+rVV10", "program": "dft", "energy_above_hull_meV_per_atom": 1, "magnetic_order": "antiferromagnetic", "kind_of_order_is_decided_in_this_method": false}, "notes_on_the_results": {"notes": ["Every transition is moved up by 2.27 eV, which makes the least direct gap 2.90 eV, as in HSE06. The band gap in HSE06 is 2.87 eV, and without phonons nothing is absorbed between the two.", "The transition across r²SCAN+rVV10's least direct gap, at Γ, is forbidden or nearly so: its Kane energy 2|p|²/m is under 0.01 eV. The first transition at that point whose mean Kane energy is 1 eV or more lies 1.81 eV higher.", "Direct absorption that is under 1 per μm, but can still matter in a thick piece, begins at the least direct gap of 2.90 eV.", "Some polarisation reaches 1 per μm at 3.35 eV, but from 3.50 to 3.79 eV none does, and only at 3.92 eV do they all. By axis, it is first reached at 3.35 eV along a, 3.92 eV along b and 3.88 eV along c. In between, the strongest absorption falls back to 0.08 per μm, at 3.70 eV.", "Up to 10 eV, the mean ε₂, smoothed by 0.1 eV, has peaks of 0.13 at 3.4 eV, 6.6 at 6.2 eV, 7.1 at 7.1 eV and 5.6 at 9.2 eV.", "Sunlight (AM1.5G) offers 2.6 mA/cm² above the band gap of 2.87 eV, of which a film 500 nm thick on a mirror, with no reflection at its front, absorbs 0.4. With only the radiative loss of a perfect absorber with that gap, a film's efficiency would be 0.9%. That is as uncertain as the absorption near the edge.", "The shift exceeds the gap that it corrects, so the strength of the absorption near the edge is uncertain. Where that absorption is strong, the index is uncertain too, even at long wavelengths. In a magnet one shift for all transitions is crude, and those within an ion's own shell, which colour many such crystals, are missing. If p, d or f levels of Hg form a band edge, spin–orbit coupling mixes them, which can brighten a weak or forbidden transition, though not one that parity forbids, and can shrink the spread between polarisations. r²SCAN+rVV10 misplaces the f levels of Ce, so the transitions from or to them are unreliable.", "A weaker band lies below the main absorption, and the onset at 1 per μm may be either's.", "The remaining notes are on the crystal's structure and ground state.", "The magnetic order is undecided, since the states that were compared may fill their orbitals differently."]}, "run_times": {"this_property": ["HSE06 single point with band energies (12 atoms, 24 k-points, bands at 5 k-points, spin-polarised): 11 min on 16 vCPUs (Intel Xeon).", "r²SCAN+rVV10 single point with independent-particle optics, 2 runs (12 atoms, 120 k-points, spin-polarised): 2.4 min (1 k-point for the optics, 44 empty bands) and 12 min (87 empty bands, k·p interpolation between the k-points) on 16 vCPUs (Intel Xeon).", "Together these used 6.8 vCPU-hours."]}}